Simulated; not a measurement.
{"material": "amorphous SiO₂/largely crystalline HfO₂ with an oxide layer of 75% Ga and 25% C", "family": "dipole layers between amorphous silica and largely crystalline hafnia", "design": {"dopant": "C", "codopant": "Ga", "share": 75}, "added_cations_1e14_per_cm2": {"C": 1.81, "Ga": 5.44}, "method": "Learned potentials made this structure. NEP89 quenched the two films, and PET-MAD relaxed them, and then, with every mass set to 25 u, melted the middle of the stack at 5000 K, held it at 3200 K for 4.5 ps, cooled it to 1400 K in 9 ps and then to 100 K, and relaxed it. r²SCAN at 500 eV (PAW, Γ point, dipole correction) then relaxed it for up to 12 steps, towards 0.12 eV/Å. Atoms tagged 0 stayed where the potentials put them, and those tagged 2 moved as one body. The undoped stacks' and crystalline oxides' values were calculated beforehand in the DFT code, with the same PAW files. A threshold shift is the vacuum step of a blank, which is the same stack with a layer of HfO₂, less this stack's. In trials with C alone, no chain of bonds joined the silica to the hafnia in 12 of 16 cells. The shift of such a cell is that of two separate faces with the oxide between them, and not of a bonded gate stack. About half of the carbon was free CO₂.", "check_against_measurements": "This method missed its check: for six elements, differences between mean shifts were 0.32 V off, where 0.25 was allowed and predicting no change gives 0.44. That supports a large change's direction, and not its size. The other quantities are unchecked. No measured shift was compared for C. No measured shift was compared for Ga.", "limits": "There is no silicon channel, gate metal or fixed charge, and the layer was put at the interface by hand. The potentials have no explicit long-range electrostatics. PET-MAD's energies favour large dipoles more than r²SCAN's do, so it probably exaggerates differences between layers. The slab's free faces can set its gap. The melt's height is fixed by an assumed volume for each oxide, which the added thickness mostly repeats.", "note": "This is one small glass. Its step scatters from glass to glass by 0.6 to 1.2 V, depending on the layer, so only the mean of many is a prediction. A state's shares are as the DFT code divides it among the atoms, and another division would give other shares.", "zero_of_the_shifts": "The blank only adds HfO₂ to HfO₂, which should shift nothing, yet its vacuum step lies 0.26 ± 0.05 V from that of the stack with no layer, for an unknown cause. So the zero of these shifts is unsure by about that much, and those from the blank were mostly more negative than the measured ones.", "threshold_shift_of_all_cells_V": {"mean": 0.051, "standard_error": 0.082, "cells": 126, "mean_from_the_stack_with_no_layer": 0.314}, "r2SCAN": {"vacuum_step_hafnia_less_silica_eV": -3.005, "slab_gap_eV": 3.11, "highest_filled_state_shares": {"O": 0.95, "Si": 0.03, "Hf": 0.0, "Ga": 0.02, "C": 0.0}, "lowest_empty_state_shares": {"O": 0.51, "Si": 0.0, "Hf": 0.3, "Ga": 0.16, "C": 0.02}, "threshold_shift_V": 1.446, "largest_force_left_eV_per_angstrom": 0.305, "dopants": {"C": {"effective_coordination_number": 2.49, "oxygen_bond_angstrom": 1.225, "share_of_its_oxygens_on_Si": 0.0, "share_of_its_oxygens_on_Hf": 0.4}, "Ga": {"effective_coordination_number": 3.82, "oxygen_bond_angstrom": 1.85, "share_of_its_oxygens_on_Si": 0.24, "share_of_its_oxygens_on_Hf": 0.67}}, "Si_O_Si_bridges": 44, "oxygens_on_one_Si": 8, "O_O_bonds": 0}, "structure_from_the_learned_potentials": {"cell_angstrom": [10.5, 10.5, 29.0], "elements": "O O Si O O O O Si Si O O Si O O O Si O O Si Si Si O O Si O O O Si O O Si Si O O O O O Si Si O O O Si Si O O Si O O Si O O O O O O O O O Si O Si Si O O O O Si Si O O Si O Hf O Hf O Hf Hf O O Hf Hf O O O O Hf O O O O O O O Hf O Hf O Hf O Hf O O Hf O O Hf O O O Hf O Hf O O O O O Hf O O O Hf O O O O Hf Hf O Hf Hf Hf O O O Hf O O O O O Hf Ga Ga O O Ga Ga O O O O O C Ga O O O O O O C Ga", "tags": "011101000101001110010010000011001100010010101110111010100001101011110111112211121121222211222112111112122111222222221111121112121221121222211222111111111111111111111", "positions_angstrom": [[2.293, 9.936, 7.156], [7.91, 0.816, 9.905], [5.496, 7.943, 12.062], [10.143, 1.422, 15.933], [10.026, 10.475, 7.362], [8.753, 7.06, 12.77], [7.614, 9.796, 6.053], [3.198, 8.731, 6.562], [0.568, 2.601, 8.629], [3.795, 1.158, 12.382], [9.346, 1.275, 5.265], [4.208, 10.399, 11.459], [1.461, 1.271, 8.637], [9.196, 4.045, 5.396], [5.752, 2.799, 12.023], [6.355, 6.35, 9.775], [6.933, 8.669, 11.993], [6.15, 9.936, 8.208], [1.002, 10.329, 8.056], [6.737, 4.018, 11.67], [3.392, 6.002, 7.438], [3.493, 7.612, 7.715], [7.024, 4.782, 13.076], [0.441, 7.893, 5.762], [5.853, 1.203, 6.247], [0.282, 7.858, 7.403], [1.754, 5.787, 7.505], [6.083, 5.442, 6.704], [7.827, 6.92, 10.211], [5.541, 0.256, 10.655], [0.398, 6.431, 8.214], [9.341, 2.633, 6.185], [6.067, 4.945, 10.528], [3.628, 3.06, 10.518], [2.081, 8.043, 5.49], [0.166, 2.857, 7.087], [4.703, 9.292, 6.08], [2.954, 4.251, 9.679], [6.062, 10.117, 6.592], [10.09, 9.16, 5.18], [1.112, 10.282, 12.003], [6.029, 2.026, 8.707], [6.286, 5.73, 14.164], [9.2, 10.286, 5.956], [0.858, 9.404, 9.373], [1.498, 3.783, 9.187], [1.676, 9.438, 10.763], [9.614, 5.577, 7.618], [9.222, 1.468, 12.087], [4.148, 2.685, 11.999], [9.847, 2.452, 9.613], [6.267, 6.156, 8.147], [5.498, 6.884, 13.308], [4.55, 5.86, 6.237], [3.11, 10.068, 10.352], [10.116, 6.56, 5.25], [7.469, 5.895, 5.93], [5.995, 3.833, 6.708], [8.076, 2.392, 7.165], [6.412, 0.585, 9.368], [4.423, 9.099, 12.415], [9.087, 5.544, 6.041], [8.735, 2.007, 10.667], [3.85, 4.76, 8.408], [1.968, 7.933, 11.281], [2.758, 5.548, 10.615], [5.272, 7.331, 10.548], [1.479, 6.441, 11.027], [6.465, 2.39, 7.19], [8.037, 3.422, 10.986], [0.407, 6.461, 9.795], [8.271, 7.894, 11.456], [6.049, 1.748, 19.829], [7.924, 0.604, 19.712], [4.624, 0.51, 21.81], [8.116, 1.772, 23.389], [0.724, 2.212, 18.848], [0.973, 6.059, 19.701], [8.846, 6.186, 16.578], [6.362, 2.923, 23.818], [9.818, 4.189, 16.476], [4.569, 5.759, 19.654], [9.862, 4.357, 22.286], [9.915, 4.683, 20.123], [4.623, 5.76, 21.804], [9.869, 0.481, 23.763], [1.112, 0.515, 21.805], [4.618, 7.019, 23.386], [6.407, 4.583, 20.134], [2.909, 6.694, 18.661], [9.871, 8.172, 23.816], [8.119, 8.488, 22.003], [4.621, 8.486, 21.997], [6.436, 9.764, 20.15], [8.087, 4.943, 18.124], [4.617, 1.772, 23.389], [5.352, 0.324, 17.596], [2.677, 3.33, 18.49], [2.46, 3.034, 16.462], [3.35, 4.174, 14.97], [8.239, 2.435, 18.938], [1.113, 1.772, 23.388], [9.237, 9.799, 13.964], [1.113, 3.239, 21.996], [1.115, 7.023, 23.383], [2.958, 9.741, 20.184], [5.166, 4.93, 15.045], [8.781, 0.049, 15.858], [6.372, 0.482, 23.76], [4.616, 3.234, 21.994], [2.865, 5.73, 23.748], [9.869, 9.609, 22.289], [8.111, 5.765, 21.806], [2.864, 4.353, 22.284], [8.113, 3.238, 21.998], [1.107, 5.763, 21.803], [8.179, 7.412, 18.061], [1.174, 4.693, 18.213], [6.03, 7.036, 19.586], [9.782, 8.7, 18.378], [2.77, 4.604, 20.21], [2.866, 8.17, 23.814], [4.597, 4.16, 18.348], [4.708, 0.266, 19.664], [9.855, 7.309, 19.973], [6.366, 5.73, 23.762], [0.355, 6.987, 17.676], [6.366, 8.172, 23.819], [1.325, 0.398, 19.596], [6.372, 9.605, 22.292], [8.124, 0.514, 21.807], [9.766, 3.591, 18.427], [7.849, 6.247, 19.695], [6.364, 4.357, 22.288], [10.204, 6.553, 15.013], [9.864, 2.924, 23.816], [2.866, 0.48, 23.756], [8.118, 7.02, 23.39], [2.865, 2.921, 23.814], [0.991, 9.721, 18.102], [9.824, 10.092, 20.113], [1.118, 8.489, 21.992], [9.862, 5.731, 23.758], [2.869, 9.605, 22.289], [0.545, 2.952, 15.723], [0.761, 5.506, 14.031], [3.544, 3.648, 13.133], [2.373, 5.906, 15.394], [9.83, 10.307, 12.235], [9.245, 7.961, 14.234], [3.245, 0.176, 15.358], [3.154, 1.554, 19.223], [3.024, 8.55, 16.246], [9.356, 8.983, 11.084], [9.216, 8.573, 16.133], [6.11, 1.074, 16.874], [6.358, 3.244, 18.778], [8.498, 10.317, 17.926], [0.806, 5.841, 12.327], [1.21, 3.779, 14.285], [7.401, 6.295, 15.24], [6.779, 0.545, 15.894], [6.223, 2.335, 17.053], [3.127, 9.621, 15.792], [2.026, 6.642, 17.012]]}, "structure_after_r2SCAN": {"cell_angstrom": [10.5, 10.5, 29.0], "elements": "O O Si O O O O Si Si O O Si O O O Si O O Si Si Si O O Si O O O Si O O Si Si O O O O O Si Si O O O Si Si O O Si O O Si O O O O O O O O O Si O Si Si O O O O Si Si O O Si O Hf O Hf O Hf Hf O O Hf Hf O O O O Hf O O O O O O O Hf O Hf O Hf O Hf O O Hf O O Hf O O O Hf O Hf O O O O O Hf O O O Hf O O O O Hf Hf O Hf Hf Hf O O O Hf O O O O O Hf Ga Ga O O Ga Ga O O O O O C Ga O O O O O O C Ga", "tags": "011101000101001110010010000011001100010010101110111010100001101011110111112211121121222211222112111112122111222222221111121112121221121222211222111111111111111111111", "positions_angstrom": [[2.293, 9.936, 7.156], [7.897, 0.838, 9.917], [5.38, 7.739, 12.128], [9.706, 1.264, 16.173], [10.026, 10.475, 7.362], [9.035, 6.95, 12.62], [7.614, 9.796, 6.053], [3.198, 8.731, 6.562], [0.568, 2.601, 8.629], [3.764, 1.038, 12.324], [9.346, 1.275, 5.265], [4.225, 10.265, 11.435], [1.461, 1.271, 8.637], [9.196, 4.045, 5.396], [5.678, 2.69, 11.941], [6.31, 6.285, 9.766], [6.897, 8.257, 12.299], [6.15, 9.936, 8.208], [1.002, 10.329, 8.056], [6.645, 3.927, 11.599], [3.392, 6.002, 7.438], [3.493, 7.612, 7.715], [6.834, 4.7, 13.013], [0.441, 7.893, 5.762], [5.853, 1.203, 6.247], [0.282, 7.858, 7.403], [1.754, 5.787, 7.505], [6.083, 5.442, 6.704], [7.775, 6.831, 10.224], [5.567, 0.13, 10.648], [0.398, 6.431, 8.214], [9.341, 2.633, 6.185], [6.001, 4.848, 10.447], [3.586, 2.971, 10.423], [2.081, 8.043, 5.49], [0.166, 2.857, 7.087], [4.703, 9.292, 6.08], [2.947, 4.226, 9.649], [6.062, 10.117, 6.592], [10.09, 9.16, 5.18], [1.032, 10.189, 11.995], [6.029, 2.026, 8.707], [5.97, 5.501, 14.12], [9.2, 10.286, 5.956], [0.829, 9.396, 9.379], [1.477, 3.799, 9.18], [1.644, 9.36, 10.766], [9.614, 5.577, 7.618], [9.213, 1.433, 12.111], [4.075, 2.56, 11.895], [9.866, 2.444, 9.646], [6.267, 6.156, 8.147], [5.11, 6.629, 13.305], [4.55, 5.86, 6.237], [3.105, 9.926, 10.356], [10.116, 6.56, 5.25], [7.469, 5.895, 5.93], [5.995, 3.833, 6.708], [8.076, 2.392, 7.165], [6.411, 0.577, 9.364], [4.426, 9.004, 12.435], [9.087, 5.544, 6.041], [8.743, 1.997, 10.683], [3.85, 4.76, 8.408], [1.878, 7.86, 11.343], [2.8, 5.529, 10.589], [5.238, 7.254, 10.568], [1.479, 6.351, 11.021], [6.465, 2.39, 7.19], [8.023, 3.395, 11.032], [0.401, 6.425, 9.799], [8.231, 7.772, 11.469], [5.663, 1.193, 19.636], [7.545, 0.112, 19.545], [4.265, -0.036, 21.619], [7.757, 1.226, 23.198], [0.389, 1.734, 18.779], [0.575, 5.469, 19.514], [8.581, 5.766, 16.378], [6.003, 2.377, 23.627], [9.505, 3.845, 16.189], [4.234, 5.225, 19.463], [9.503, 3.812, 22.095], [9.544, 4.102, 19.902], [4.264, 5.214, 21.613], [9.51, -0.065, 23.572], [0.753, -0.031, 21.614], [4.259, 6.473, 23.195], [6.067, 4.021, 19.937], [2.593, 6.155, 18.516], [9.512, 7.627, 23.625], [7.76, 7.942, 21.812], [4.261, 7.941, 21.806], [6.084, 9.24, 19.964], [7.825, 4.464, 17.897], [4.257, 1.226, 23.198], [4.987, -0.23, 17.376], [2.294, 2.796, 18.316], [2.159, 2.58, 16.279], [3.136, 3.798, 14.876], [7.843, 1.94, 18.737], [0.754, 1.227, 23.196], [9.239, 9.646, 13.967], [0.754, 2.693, 21.805], [0.756, 6.477, 23.192], [2.597, 9.202, 20.004], [4.933, 4.603, 15.01], [8.504, -0.274, 15.798], [6.013, -0.064, 23.569], [4.256, 2.688, 21.803], [2.506, 5.184, 23.557], [9.509, 9.064, 22.098], [7.752, 5.219, 21.614], [2.505, 3.807, 22.092], [7.754, 2.692, 21.807], [0.748, 5.217, 21.612], [7.875, 6.942, 17.895], [0.787, 4.145, 17.997], [5.709, 6.471, 19.403], [9.446, 8.214, 18.254], [2.407, 4.055, 20.023], [2.507, 7.624, 23.623], [4.234, 3.62, 18.163], [4.339, -0.303, 19.442], [9.5, 6.762, 19.838], [6.007, 5.184, 23.571], [0.062, 6.519, 17.575], [6.007, 7.626, 23.628], [0.982, -0.088, 19.426], [6.012, 9.059, 22.1], [7.765, -0.031, 21.616], [9.398, 3.023, 18.088], [7.55, 5.702, 19.487], [6.005, 3.811, 22.097], [10.031, 6.205, 14.93], [9.504, 2.378, 23.625], [2.507, -0.065, 23.565], [7.758, 6.474, 23.199], [2.506, 2.376, 23.623], [0.632, 9.275, 17.908], [9.474, 9.564, 19.952], [0.759, 7.944, 21.801], [9.503, 5.185, 23.567], [2.51, 9.06, 22.098], [0.267, 2.596, 15.502], [0.572, 5.158, 13.91], [3.402, 3.497, 13.014], [2.132, 5.484, 15.301], [9.748, 10.235, 12.2], [9.279, 7.766, 14.177], [2.231, -0.322, 15.354], [2.81, 0.992, 18.984], [2.65, 8.062, 16.22], [9.063, 9.044, 11.03], [9.027, 8.247, 16.025], [5.749, 0.534, 16.672], [5.953, 2.689, 18.587], [8.149, 9.836, 17.797], [0.888, 5.601, 12.28], [0.979, 3.394, 14.082], [7.099, 6.076, 15.153], [6.476, 0.022, 15.725], [5.824, 1.798, 16.857], [2.414, 9.133, 15.796], [1.727, 6.244, 16.883]]}, "run_times": ["melt and quench of 2 cells with the learned potential PET-MAD, 64 runs (165 atoms): 2,053 to 5,381 s each on 4 vCPUs (AMD EPYC, Intel Xeon).", "r²SCAN relaxation, 126 runs (165 atoms): 139 to 1,157 s each on 16 vCPUs (AMD EPYC, Intel Xeon).", "HSE06 single point, 4 runs (165 atoms): 400 to 751 s each on 16 vCPUs (AMD EPYC, Intel Xeon)."]}